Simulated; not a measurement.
{"formula": "Ni4SbAs", "space_group": "Imma", "property": "Bader charges", "method": {"name": "r²SCAN, with Bader's analysis of the density", "program": "our DFT code", "known_error": "In our tests on over 100 crystals, our DFT code's and VASP's mean charges of an element differed by 0.01 e in the median, and by about 0.3 e at most, in perchlorates, where our DFT code's match a calculation with all the electrons."}, "notes": ["Sites are numbered by element in the order of the structure's list, and are given only where an element's atoms differ by 0.05 e or more.", "A Bader charge is not an oxidation state: in a salt it's usually smaller, and in an alloy it also counts how the atoms share the space.", "Our own script averages the atoms' charges, and gives any maximum of the density on a bond between two like atoms of a non-metal or metalloid to those atoms.", "Electrons between the atoms, as in an electride, count as an atom's unless the density has a maximum there.", "The values leave out spin–orbit coupling."], "values": {"mean_charges_e": {"Ni": 0.0, "Sb": 0.21, "As": -0.21}, "charges_of_unlike_sites_e": {"Ni1": 0.07, "Ni2": -0.07}, "mean_basin_volumes_Å3": {"Ni": 11.8, "Sb": 19.2, "As": 15.4}}, "structure": {"cell": {"a": 4.059, "b": 14.456, "c": 5.592}, "sites": [["Ni", "8h", 0, 0.0796, 0.3876], ["Ni", "8h", 0, 0.1529, 0.8908], ["Sb", "4e", 0, 0.25, 0.4968], ["As", "4a", 0, 0, 0]], "relaxed_in": "r²SCAN", "starting_structure": "a calculated one from the Alexandria database"}, "ground_state": {"method": "r²SCAN", "program": "our DFT code", "energy_above_hull_meV_per_atom": 115, "magnetic_order": "none"}, "run_times": {"this_property": ["Our DFT code, r²SCAN single point with Bader charges (12 atoms, 560 k-points): 26 s on 16 vCPUs (Intel Xeon)."]}}